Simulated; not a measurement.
{"material": "amorphous La₆₃Al₁₉Hf₉Y₉ oxynitride with 32% N", "family": "amorphous high-κ oxides", "design": {"base": "La", "second": "Al", "second_percent": 19, "third": "Y", "third_percent": 9, "fourth": "Hf", "fourth_percent": 9, "nitrogen": 32}, "nominal_atomic_percent": {"Al": 8.15, "Hf": 3.86, "La": 27.02, "N": 18.28, "O": 38.84, "Y": 3.86}, "method": "One cell of this glass, which learned potentials quenched from the melt and DFT then relaxed. One cell's values scatter about the glass's. Springs kept the hot anions from pairing. So fast a quench leaves more disorder than a real glass has, and the composition may really crystallise or unmix. VASP then calculated the cells in r²SCAN+rVV10 at one k-point, without spin. A learned potential proposes how the ions follow a strain or a field, and directions in which it slides are pinned. That can leave one cell's modulus a fifth too high. The moduli are Voigt's averages, an upper bound. Neighbours are counted within 1.32 times the cation's usual distance to its three nearest anions, and their means are over the cations. The mean bond length averages each kind of bond's median. The formation energy is from the elements' crystals and molecules, with no correction. The electrons' responses are plain r²SCAN's. The spectrum is of independent electrons on a finer mesh, with the empty bands raised by HSE06's shift. Tauc's line is fitted where α is 30,000 to 200,000 per cm, and no gap is given where it ends well below the cells' lowest transitions. The index is at 633 nm, from ε∞ in a finite field, with that spectrum's dispersion.", "check_against_measurements": {"summary": "Against measurements on dense films and bulk glasses of oxides and oxynitrides, this method's mean error, and its root-mean-square error in a change, were: density 1% low and 5% (45 cases); Young's modulus 18% low and 21% (29 cases); index 1% high and 3% (34 cases); dielectric constant κ 3% low and 37% (76 cases); Tauc gap 13% low and 23% (31 cases, and 1 with no value). Over amorphous materials of all sorts, they were 1% high and 2% for 50 bond lengths, and 1% high and 13% for 53 coordination numbers. No formation energy or thermal conductivity was compared.", "properties": {"density": {"bar": "met", "least_change_taken_as_resolved": "12%"}, "Young's modulus": {"bar": "missed, with an error in a change of 21% (23% among films), against a bar of 11% and 64% for predicting no change", "least_change_taken_as_resolved": "26%"}, "refractive index": {"bar": "missed, with an error in a change of 4.1% among films, against a bar of 3.5% and 19% for predicting no change", "least_change_taken_as_resolved": "7%"}, "dielectric constant κ": {"bar": "missed, with an error in a change of 37% (45% among films), against a bar of 15% and 90% for predicting no change", "least_change_taken_as_resolved": "57%"}, "Tauc gap": {"bar": "missed, with an error in a change of 23%, against a bar of 9% and 39% for predicting no change", "least_change_taken_as_resolved": "26%"}, "mean bond length": {"bar": "missed, with an error in a change of 2.7% among films, against a bar of 2% and 22% for predicting no change", "least_change_taken_as_resolved": "4%"}, "mean coordination number": {"bar": "missed, with an error in a change of 13% (15% among films), against a bar of 10% and 69% for predicting no change", "least_change_taken_as_resolved": "17%"}}}, "known_limit": "In the comparison with measurements, five of nine films with much La or Zr had a calculated κ of 1.6 to 1.8 times the measured one, though two of LaLuO₃ had a third too little. So a rise in κ that comes from adding either may not be real.", "atoms_in_the_cell": {"Al": 8, "Hf": 4, "La": 26, "N": 18, "O": 38, "Y": 4}, "density_g_per_cm3": 6.108, "youngs_modulus_gpa": 86.752, "mean_coordination": 5.69, "mean_bond_length_angstrom": 2.364, "formation_energy_ev_per_atom": -2.877, "bulk_modulus_gpa": 82.76, "shear_modulus_gpa": 32.729, "failures": [], "structure_from_the_learned_potential": {"cubic_cell_side_angstrom": 11.642, "positions_angstrom": {"Al": [[0.829, 6.423, 5.745], [1.479, 8.45, 4.298], [9.373, 5.278, 9.299], [6.391, 0.484, 3.416], [3.88, 8.081, 1.563], [0.953, 5.143, 8.285], [5.18, 3.594, 3.848], [9.996, 4.85, 6.523]], "Hf": [[11.03, 4.085, 11.469], [9.74, 1.447, 5.433], [3.66, 1.249, 4.194], [5.295, 10.414, 9.199]], "La": [[7.299, 2.692, 9.258], [7.583, 3.554, 5.52], [3.091, 8.08, 7.587], [1.382, 11.067, 6.423], [2.037, 10.217, 10.48], [7.83, 3.07, 1.293], [4.305, 4.902, 7.089], [7.446, 9.766, 1.193], [1.408, 2.243, 1.568], [10.973, 2.337, 8.344], [10.982, 8.523, 1.444], [1.448, 3.102, 5.452], [5.032, 9.38, 4.425], [2.532, 5.617, 3.287], [7.64, 7.033, 7.161], [5.082, 0.555, 0.526], [10.404, 4.772, 3.281], [5.423, 7.305, 10.42], [10.928, 8.266, 8.859], [4.661, 4.297, 0.317], [9.027, 9.269, 4.62], [6.811, 6.432, 3.21], [2.182, 10.534, 2.47], [2.875, 2.243, 9.517], [5.478, 1.028, 6.876], [8.793, 11.143, 8.133]], "N": [[2.16, 6.32, 8.904], [3.114, 1.147, 6.159], [10.756, 3.274, 5.972], [9.009, 7.03, 9.606], [5.068, 2.966, 8.235], [8.656, 4.573, 7.786], [11.005, 5.812, 0.81], [8.151, 1.441, 6.694], [3.634, 6.527, 0.531], [10.63, 2.338, 0.926], [9.004, 2.497, 3.742], [4.574, 11.462, 3.006], [7.256, 0.65, 1.781], [5.76, 1.926, 4.482], [8.724, 8.021, 1.993], [5.654, 4.94, 5.003], [2.882, 8.001, 3.124], [2.293, 5.344, 5.709]], "O": [[1.112, 8.129, 6.05], [1.454, 4.005, 11.32], [9.937, 11.388, 4.324], [0.232, 9.362, 3.412], [0.618, 8.313, 11.019], [5.769, 4.104, 2.265], [2.613, 9.91, 4.897], [5.1, 10.131, 7.226], [5.591, 8.29, 2.184], [5.434, 6.793, 8.062], [10.951, 0.491, 6.897], [11.383, 5.897, 7.056], [6.999, 7.951, 5.026], [11.175, 4.785, 9.406], [0.878, 1.062, 9.674], [8.402, 5.106, 2.164], [3.983, 0.084, 9.936], [9.351, 1.335, 9.658], [3.483, 2.152, 0.326], [1.521, 3.498, 7.953], [1.718, 0.996, 3.571], [10.41, 10.3, 9.602], [6.553, 5.69, 11.564], [6.201, 2.544, 11.321], [1.571, 9.71, 8.257], [0.888, 3.89, 3.187], [9.071, 5.671, 5.233], [3.462, 3.212, 3.555], [7.069, 10.605, 4.096], [0.432, 6.657, 4.031], [9.136, 8.947, 6.967], [3.487, 9.635, 0.713], [6.667, 0.257, 8.955], [6.429, 9.481, 10.621], [0.985, 11.475, 0.689], [9.002, 4.269, 10.78], [9.733, 10.626, 0.989], [3.91, 8.923, 9.558]], "Y": [[1.639, 6.333, 11.112], [8.69, 6.343, 0.282], [10.767, 0.278, 11.066], [9.562, 0.719, 2.422]]}}, "structure_relaxed_by_dft": {"cubic_cell_side_angstrom": 11.61, "positions_angstrom": {"Al": [[0.752, 6.378, 5.755], [1.321, 8.314, 4.233], [9.395, 5.252, 9.3], [6.391, 0.538, 3.388], [3.789, 8.024, 1.519], [0.953, 5.146, 8.313], [5.133, 3.621, 3.839], [9.959, 4.801, 6.552]], "Hf": [[11.042, 4.113, 11.497], [9.697, 1.496, 5.469], [3.67, 1.242, 4.134], [5.328, 10.336, 9.147]], "La": [[7.323, 2.684, 9.225], [7.487, 3.577, 5.588], [3.038, 8.15, 7.439], [1.247, 10.964, 6.075], [2.023, 10.256, 10.356], [7.798, 3.108, 1.239], [4.26, 4.93, 7.033], [7.437, 9.768, 1.229], [1.401, 2.136, 1.556], [11.034, 2.306, 8.374], [11.033, 8.499, 1.476], [1.462, 3.077, 5.453], [5.214, 9.418, 4.579], [2.361, 5.562, 3.151], [7.675, 7.037, 7.18], [5.115, 0.519, 0.481], [10.322, 4.682, 3.332], [5.342, 7.247, 10.348], [10.977, 8.261, 8.75], [4.614, 4.278, 0.366], [9.151, 9.258, 4.599], [6.818, 6.411, 3.237], [2.242, 10.413, 2.432], [2.941, 2.23, 9.507], [5.454, 1.012, 6.863], [8.802, 11.109, 8.141]], "N": [[2.071, 6.433, 8.87], [3.107, 1.023, 6.073], [10.774, 3.271, 5.979], [9.069, 7.017, 9.552], [5.099, 2.984, 8.125], [8.644, 4.518, 7.822], [11.014, 5.865, 0.835], [8.096, 1.455, 6.714], [3.676, 6.502, 0.444], [10.603, 2.357, 0.97], [8.93, 2.518, 3.79], [4.599, 11.402, 3.008], [7.245, 0.708, 1.75], [5.729, 1.955, 4.464], [8.679, 8.033, 1.995], [5.594, 4.954, 5.013], [2.314, 7.915, 2.666], [2.256, 5.366, 5.602]], "O": [[0.93, 8.095, 6.045], [1.506, 4.042, 11.389], [9.985, 11.426, 4.371], [0.095, 9.429, 3.599], [0.634, 8.374, 10.992], [5.77, 4.135, 2.287], [2.736, 9.471, 4.887], [5.273, 10.03, 7.161], [5.358, 8.159, 2.435], [5.444, 6.776, 7.984], [10.946, 0.505, 6.915], [11.331, 5.835, 7.093], [7.09, 7.973, 5.041], [11.18, 4.722, 9.426], [0.928, 1.114, 9.79], [8.397, 5.119, 2.127], [4.007, 0.09, 9.803], [9.362, 1.353, 9.656], [3.467, 2.052, 0.347], [1.606, 3.534, 7.952], [1.709, 0.889, 3.593], [10.453, 10.301, 9.578], [6.545, 5.688, 11.53], [6.139, 2.561, 11.261], [1.568, 9.815, 8.072], [0.84, 3.794, 3.205], [9.009, 5.618, 5.277], [3.434, 3.213, 3.483], [7.161, 10.653, 4.05], [0.277, 6.618, 4.061], [9.209, 8.951, 6.961], [3.589, 9.62, 0.658], [6.672, 0.25, 8.968], [6.417, 9.403, 10.581], [0.956, 11.361, 0.73], [9.023, 4.282, 10.798], [9.671, 10.618, 1.037], [3.874, 8.934, 9.441]], "Y": [[1.625, 6.397, 11.111], [8.675, 6.382, 0.269], [10.713, 0.261, 11.086], [9.525, 0.762, 2.464]]}}, "run_times": ["melt and quench on the learned potential PET-MAD-S 1.6, 6 runs (98 to 100 atoms): 4,532 to 5,282 s each on 4 vCPUs (Intel Xeon).", "r²SCAN+rVV10 relaxation in VASP, 6 runs (98 to 100 atoms): 816 to 1,922 s each on 16 vCPUs (AMD EPYC).", "r²SCAN response to a field in VASP, 4 runs (98 to 100 atoms): 2,264 to 3,148 s each on 16 vCPUs (AMD EPYC, Intel Xeon).", "r²SCAN+rVV10 force constants in VASP, 4 runs (98 to 100 atoms): 955 to 1,186 s each on 16 vCPUs (AMD EPYC, Intel Xeon).", "r²SCAN+rVV10 elastic constants in VASP, 6 runs (98 to 100 atoms): 1,388 to 4,573 s each on 16 vCPUs (AMD EPYC, Intel Xeon).", "HSE06 levels in VASP, 4 runs (98 to 100 atoms): 335 to 516 s each on 16 vCPUs (AMD EPYC, Intel Xeon).", "r²SCAN optical spectrum in VASP, 4 runs (98 to 100 atoms): 1,047 to 1,816 s each on 16 vCPUs (AMD EPYC, Intel Xeon)."]}